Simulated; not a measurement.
{"formula": "SrPdSbO6", "space_group": "P312", "property": "magnetic ground state among collinear orders", "method": {"name": "r²SCAN", "program": "dft", "known_error": "On oxides and halides that come out as metals without a U in our tests, it told rightly whether a magnet has a net moment or is an antiferromagnet in 25 of 44, and gave moments to 32 of 38 that have no magnetic order. Its competing phases and elements may have used any of our builds. Put on one zero, their energies agreed within 0.13 meV per atom in nine of ten, but about one magnetic run in fifty ended in another state."}, "notes": ["The moments are spins alone, and a site's is that within a sphere whose radius is about 0.4 of its atom's shortest bond.", "The values with spin–orbit coupling rest on a further run, with no atom moved and the spins started along c. All the others leave it out.", "Without a U, r²SCAN can turn an insulating oxide or halide with moments into a metal.", "r²SCAN can give a metal moments that are too large, or that the real one lacks, and can choose the wrong order."], "caution": "Some of these results are doubtful; see the notes after them.", "structure": {"cell": {"a": 5.23, "c": 5.416}, "sites": [["Sr", "1a", 0, 0, 0], ["Pd", "1d", "1/3", "2/3", 0.5], ["Sb", "1f", "2/3", "1/3", 0.5], ["O", "6l", 0.0021, 0.3729, 0.7029]], "relaxed_in": "r²SCAN", "starting_structure": "a calculated one from the Alexandria database"}, "values": {"magnetic_order": "ferromagnetic", "kind_of_order_is_decided_in_this_method": true, "net_moment_μB_per_formula_unit": 1.0, "magnetisation_T": 0.091, "site_moments_μB": {"Pd": 0.24, "O": 0.11}, "spin_polarisation_at_fermi_level_percent": -100, "whole_band_gap_of_the_insulating_spin_eV": 2.35, "with_spin_orbit": {"sizes_of_spin_moments_μB": {"Pd": 0.24}, "net_spin_moment_μB_per_formula_unit": 0.99}, "without_it_on_the_same_k_points": {"sizes_of_spin_moments_μB": {"Pd": 0.24}, "net_spin_moment_μB_per_formula_unit": 1.0}, "list_of_orders": [{"order": "parallel spins", "energy_meV_per_magnetic_atom": 0}, {"order": "spins opposed in none of the Pd–Pd pairs at 5.23 Å and all at 5.42 Å", "energy_meV_per_magnetic_atom": 10.5}, {"order": "spins opposed in 1/3 of the Pd–Pd pairs at 5.23 Å and none at 5.42 Å (0.2 μB on only half of the Pd)", "energy_meV_per_magnetic_atom": 19.1}, {"order": "no moments", "energy_meV_per_magnetic_atom": 58}]}, "ground_state": {"method": "r²SCAN", "program": "dft", "energy_above_hull_meV_per_atom": 94}, "notes_on_the_results": {"notes": ["By their coarse meshes of k-points, the list's energies can be several meV off.", "The polarisation is averaged over about 0.1 eV, and is negative since it favours the minority spin.", "This is the lowest state found from eight collinear starts. The list's distances and energies, per Pd, are from rougher runs with fewer k-points, on the structure relaxed from parallel spins. With the two compared states relaxed and with the full k-points, the best other state lies 10.1 meV per Pd higher.", "The Pd ions lie on a symmetry axis and, by a rough count from the net moment, may have their d level partly filled. Uniform strains that split it led to no clearly lower state, but no run started from a Jahn–Teller distortion that alternates from ion to ion. So r²SCAN could have missed a gap that needs such a distortion, or an order of the orbitals or charges.", "It is a half-metal, with its gap in the majority spin."]}}